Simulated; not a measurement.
{"formula": "EuZnOSe", "space_group": "P6_3mc", "property": "relaxed structure and formation energy", "method": {"name": "r²SCAN", "program": "dft", "known_error": "On compounds other than oxides and halides in our tests, it missed measured formation enthalpies by 0.06 eV per atom and volumes by 1.6% on average. Its competing phases and elements may have used any of our builds. Put on one zero, their energies agreed within 0.13 meV per atom in nine of ten, but about one magnetic run in fifty ended in another state."}, "notes": ["A learned potential took the relaxation's first steps, and DFT finished it. No distortion of lower symmetry was looked for, except any that an order of spins or orbitals brings, so the crystal may be unstable against one.", "The hull is built from a list of measured and predicted phases of these elements, in the same method. Most of those were relaxed by a learned potential and then loosely by DFT, which in a few left the potential's cell as it was.", "The states at the Fermi level are averaged over about 0.1 eV.", "Our list of phases has no other structure of this formula, so none was compared.", "r²SCAN can make the volume of a compound of divalent Eu 5% too small.", "r²SCAN can choose the wrong magnetic order in a metal."], "caution": "Some of these results are doubtful; see the notes after them.", "structure": {"cell": {"a": 3.985, "c": 11.709}, "sites": [["Eu", "2b", "1/3", "2/3", 0], ["Zn", "2a", 0, 0, 0.2191], ["O", "2a", 0, 0, 0.0565], ["Se", "2b", "1/3", "2/3", 0.2987]], "relaxed_in": "r²SCAN", "before_relaxation": {"source": "a calculated one from the Open Quantum Materials Database", "space_group": "P6_3mc", "cell": {"a": 3.941, "c": 11.596}, "sites": [["Eu", "2b", "1/3", "2/3", 0], ["Zn", "2a", 0, 0, 0.2158], ["O", "2a", 0, 0, 0.0508], ["Se", "2b", "1/3", "2/3", 0.2996]]}}, "values": {"formation_energy_eV_per_atom": -1.992, "energy_above_hull_meV_per_atom": 20, "cohesive_energy_eV_per_atom": 4.25, "band_gap_eV": 0.0, "states_at_fermi_level_per_eV_per_atom": 0.14, "unenhanced_sommerfeld_coefficient_mJ_per_K2_per_mol_of_atoms": 0.33, "density_g_per_cm3": 6.44, "volume_Å3_per_atom": 20.13, "magnetic_order": "ferromagnetic", "kind_of_order_is_decided_in_this_method": false, "net_moment_μB_per_formula_unit": 6.99, "dimensions_of_bonding": 3, "is_polar": true, "nearest_neighbours_Å": {"Zn–O": 1.9, "Eu–O": 2.39, "Zn–Se": 2.48}, "neighbours": {"Eu": "3 O at 2.39 Å and 3 Se at 3.29 Å [1 more Se at 3.50 Å]", "Zn": "1 O at 1.90 Å and 3 Se at 2.48 Å [ZnOSe₃ tetrahedron]", "O": "1 Zn at 1.90 Å and 3 Eu at 2.39 Å", "Se": "3 Zn at 2.48 Å and 3 Eu at 3.29 Å"}, "shortest_distances_of_other_pairs_Å": {"Eu–Zn": 3.45, "Eu–Eu": 3.98, "Zn–Zn": 3.98}, "lowest_mixture_of_other_formulas": [{"formula": "Eu3O3Se", "space_group": "C2/m", "share_of_atoms": 0.57, "formation_energy_eV_per_atom": -2.963, "structure_is_by_analogy": true}, {"formula": "ZnSe", "space_group": "F-43m", "share_of_atoms": 0.337, "formation_energy_eV_per_atom": -0.851, "structure_is_from": "the Materials Project"}, {"formula": "Eu4Zn51", "space_group": "R-3", "share_of_atoms": 0.081, "formation_energy_eV_per_atom": -0.227, "structure_is_from": "the Materials Project"}, {"formula": "ZnO", "space_group": "P6_3mc", "share_of_atoms": 0.012, "formation_energy_eV_per_atom": -1.636, "structure_is_from": "the Materials Project"}], "energy_above_that_mixture_meV_per_atom": 20}, "notes_on_the_results": {"notes": ["Through its 3 O and 3 Se, Eu shares edges with 6 Eu and 3 Zn, and corners with 6 Zn. Through its 1 O and 3 Se, Zn shares edges with 3 Eu, and corners with 6 Eu and 6 Zn (Zn–Se–Zn 107°).", "The formation energy is relative to distorted bcc Eu (antiferromagnetic in r²SCAN), hcp Zn, O₂ molecules and trigonal Se.", "The relaxed crystal is itself among the listed phases, one from OQMD.", "The magnetic order is undecided, since the lowest states are too close to rank with confidence.", "It has no gap, as the valence and conduction bands overlap, by at least 0.32 eV. r²SCAN puts europium's filled 4f states too high, which often closes a gap, and then makes its magnetic order unreliable. In that functional the crystal's electrons nearly fill whole bands, so the real one may well be a semiconductor."]}, "run_times": {"relaxation_and_ground_state": ["The learned potential PET-OMat, first guess at the structure, which DFT may not use (8 atoms): 11 s on 4 vCPUs (Intel Xeon).", "r²SCAN single point, 9 runs (8 atoms, spin-polarised): from 22 s (243 k-points, light settings) to 2.0 min (882 k-points) on 4 vCPUs (Intel Xeon), summing to 6.5 min.", "r²SCAN single point, 6 runs (spin-polarised): from 10 s (16 atoms, 150 k-points, light settings) to 73 s (32 atoms, 108 k-points, light settings) on 16 vCPUs, summing to 3.3 min.", "r²SCAN relaxation (8 atoms, 400 k-points, spin-polarised, 5 steps): 19 s on 16 vCPUs (Intel Xeon).", "r²SCAN single point with band energies, 3 runs (8 atoms, 882 k-points, spin-polarised): from 14 s (bands at 11 k-points) to 76 s (bands at 369 k-points) on 16 vCPUs, summing to 1.9 min.", "Together these used 1.9 vCPU-hours."]}}